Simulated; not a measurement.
{"formula": "Y3Zr3CuTe2", "space_group": "P-62m", "property": "magnetic ground state among collinear orders", "method": {"name": "r²SCAN", "program": "dft", "known_error": "On metals with no moment on V to Ni or in an f shell in our tests, it told rightly whether a magnet has a net moment or is an antiferromagnet in 4 of 7, gave moments to 7 of 18 that have no magnetic order, and made weak magnets' moments several times too large. Its competing phases and elements may have used any of our builds. Put on one zero, their energies agreed within 0.13 meV per atom in nine of ten, but about one magnetic run in fifty ended in another state."}, "notes": ["The moments are spins alone, and a site's is that within a sphere whose radius is about 0.4 of its atom's shortest bond.", "The values with spin–orbit coupling rest on a further run, with no atom moved and the spins started along c. All the others leave it out."], "caution": "Some of these results are doubtful; see the notes after them.", "values": {"magnetic_order": "ferromagnetic", "kind_of_order_is_decided_in_this_method": false, "net_moment_μB_per_formula_unit": 0.74, "magnetisation_T": 0.039, "site_moments_μB": {"Zr": 0.08, "Cu": 0.08}, "spin_polarisation_at_fermi_level_percent": -9, "with_spin_orbit": {"net_spin_moment_μB_per_formula_unit": 0.55}, "without_it_on_the_same_k_points": {"net_spin_moment_μB_per_formula_unit": 0.55}, "list_of_orders": [{"order": "parallel spins", "energy_meV_per_magnetic_atom": -2.9}, {"order": "no moments", "energy_meV_per_magnetic_atom": 0}]}, "structure": {"cell": {"a": 7.935, "c": 4.037}, "sites": [["Y", "3f", 0.3983, 0, 0], ["Zr", "3g", 0.7725, 0, 0.5], ["Cu", "1a", 0, 0, 0], ["Te", "2d", "1/3", "2/3", 0.5]], "relaxed_in": "r²SCAN", "starting_structure": "a calculated one from the Open Quantum Materials Database"}, "ground_state": {"method": "r²SCAN", "program": "dft", "energy_above_hull_meV_per_atom": 66}, "notes_on_the_results": {"notes": ["By their coarse meshes of k-points, the list's energies can be several meV off.", "The polarisation is averaged over about 0.1 eV, and is negative since it favours the minority spin.", "The magnetic order is undecided, since the lowest states are too close to rank with confidence. One of them has no moments, and the values are for another. DFT often gives a metal weak moments that the real one lacks, so this one's may not be real.", "No state is clearly lower than this one, of those found from seven collinear starts. The list's distances and energies, per Zr or Cu atom, are from rougher runs with fewer k-points, on the structure relaxed from parallel spins. With the full k-points, and relaxed only where that promised a gain, the best other state lies 1.1 meV per Zr or Cu atom higher. One rougher run, whose opposed spins are slight within the atomic spheres, ended 1.0 meV per Zr or Cu atom above parallel spins, and isn't counted among the other states.", "Its states at the Fermi level have no value with spin–orbit coupling, since the ground state and the further runs with it and without it don't all have the same net moment, which may or may not be the coupling's doing."]}}